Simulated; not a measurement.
{"series": "Ca through sheets with one chalcogen vacancy in the upper face", "what_changes": "the sheet", "about": "These values are gathered from the members' own records, and the series may have further members that aren't given here. A pair of members is compared in the methods that have both. The methods disagree on it if two put it in opposite orders, each by more than any stated margin, and it's otherwise too close to tell if one is within that margin. Signs are counted likewise. A percentage is null where the mean size is within the margin. Agreement between methods doesn't show that they're right.", "quantities": [{"quantity": "the barrier for one neutral atom to pass through, from where it lands on the upper face (0 where it falls into the opening; a low one can hide a deep trap, as it leaves out the energy to get away), in eV", "methods_and_checks": ["Plane-wave PAW DFT in our DFT code, on a neutral, free-standing sheet. r²SCAN+rVV10 (in TaS₂ and NbS₂, rev-vdW-DF2) relaxed the minima and paths, which the learned potential PET-MAD-S 1.6 proposed, and the other functionals are single points at its structures. The barriers are unchecked, as we found no measured one for a metal's passage through a known opening. Against related measurements, mostly on supported sheets or bulk crystals, r²SCAN+rVV10 missed two of our marks. Taking a top under the free atom's energy plus 0.3 eV as passable, it gave 4 of 5 reported outcomes (3 of them inferred with DFT's help), but not the only one that was blocked, Au at bilayer silica. For K on graphene it gave a binding 46% (0.46 eV) stronger, and a height just over 7% lower, than those on graphite, against marks of 25% and 7%. It met our marks on 6 bond lengths in graphene's holes (1.2% off on average; 4 are EXAFS fits of N-doped carbon powders) and on adatoms' sites and magnetism (5 of 6 right, but not Co's site). The search can miss a lower path or minimum. A second one, with other random starts and twice the effort, moved 5 of 58 random cases' barriers by over 0.1 eV: one down by 0.4 eV (53%), and four up by 8 to 14%. Another learned potential led DFT to a barrier over 0.1 eV lower in 2 of 27 (by 4 to 5%), and to such a deeper minimum in 1 of 28 (by 7% of its binding). Cells about twice as large moved 10 barriers by 0.05 eV on average (1.5% of their mean, but 45% of the smallest), and their binding energies by up to 7%, though the cases that depend most on the k-mesh weren't among them. In 4 cases VASP, on the same structures, differed by up to 0.02 eV in the barrier (at most 8%) and up to 0.13 eV in the binding energy (29% of that one)."], "members": [{"member": "monolayer 1H-MoSe₂", "note": "In r²SCAN+rVV10 the cell's moment is 2 μB at the upper landing and 0 at the top, so the barrier assumes that the spin changes freely on the way.", "r²SCAN+rVV10": 5.66, "HSE06+rVV10": 5.37, "rev-vdW-DF2": 5.41, "RPBE": 5.58}, {"member": "monolayer 1H-MoS₂", "note": "One end of the highest band was in another electronic state than its minimum, and 0.11 eV from it.", "r²SCAN+rVV10": 7.48, "HSE06+rVV10": 7.56, "rev-vdW-DF2": 7.16, "RPBE": 7.22}, {"member": "monolayer 1H-MoTe₂", "note": "In r²SCAN+rVV10 the cell's moment is 2 μB at the upper landing and 0 at the top, so the barrier assumes that the spin changes freely on the way.", "r²SCAN+rVV10": 3.98, "HSE06+rVV10": 3.78, "rev-vdW-DF2": 3.82, "RPBE": 3.94}, {"member": "monolayer 1H-NbS₂", "rev-vdW-DF2": 3.95, "r²SCAN+rVV10": 4.24, "RPBE": 3.8}, {"member": "monolayer 1H-TaS₂", "rev-vdW-DF2": 4.27, "r²SCAN+rVV10": 4.48, "RPBE": 4.15}, {"member": "monolayer 1H-WSe₂", "r²SCAN+rVV10": 6.19, "HSE06+rVV10": 6.12, "rev-vdW-DF2": 5.94, "RPBE": 6.21}, {"member": "monolayer 1H-WS₂", "note": "In r²SCAN+rVV10 the cell's moment is 2 μB at the upper landing and 0 at the top, so the barrier assumes that the spin changes freely on the way.", "r²SCAN+rVV10": 8.76, "HSE06+rVV10": 8.72, "rev-vdW-DF2": 8.4, "RPBE": 8.83}, {"member": "monolayer 1T-HfSe₂", "note": "The finer k-mesh moved r²SCAN+rVV10's barrier from 2.96 to 3.30 eV, so it probably depends on the cell's size too. On that mesh the guest leaves a band partly filled, which at this coverage costs an energy that a lone atom wouldn't pay.", "r²SCAN+rVV10": 3.3, "HSE06+rVV10": 3.29, "rev-vdW-DF2": 2.8, "RPBE": 2.99}, {"member": "monolayer 1T-HfS₂", "note": "In r²SCAN+rVV10 the cell's moment is 2 μB at the upper landing and 0 at the top, so the barrier assumes that the spin changes freely on the way.", "r²SCAN+rVV10": 3.15, "HSE06+rVV10": 3.25, "rev-vdW-DF2": 2.78, "RPBE": 2.71}, {"member": "monolayer 1T-PtSe₂", "r²SCAN+rVV10": 2.23, "HSE06+rVV10": 2.48, "rev-vdW-DF2": 1.88, "RPBE": 1.73}, {"member": "monolayer 1T-PtS₂", "note": "In r²SCAN+rVV10 the cell's moment is 2 μB at the upper landing and 0 at the top, so the barrier assumes that the spin changes freely on the way.", "r²SCAN+rVV10": 2.52, "HSE06+rVV10": 2.76, "rev-vdW-DF2": 2.21, "RPBE": 2.29}, {"member": "monolayer 1T-SnS₂", "note": "A trap lies on the path, out of which the atom has to climb about 2.4 eV in r²SCAN+rVV10, more than the barrier from above. On the way from below the atom meets a trap, out of which it has to climb about 1.8 eV in r²SCAN+rVV10, more than the barrier from that side.", "r²SCAN+rVV10": 1.25, "HSE06+rVV10": 1.41, "rev-vdW-DF2": 0.96, "RPBE": 0.65}, {"member": "monolayer 1T-TiS₂", "r²SCAN+rVV10": 2.17, "HSE06+rVV10": 1.84, "rev-vdW-DF2": 2.01, "RPBE": 2.08}, {"member": "monolayer GaS", "r²SCAN+rVV10": 1.96, "HSE06+rVV10": 1.97, "rev-vdW-DF2": 1.92, "RPBE": 2.15}, {"member": "monolayer GaSe", "note": "On the way from below the atom meets a trap, out of which it has to climb about 1.7 eV in r²SCAN+rVV10, more than the barrier from that side.", "r²SCAN+rVV10": 1.33, "HSE06+rVV10": 1.19, "rev-vdW-DF2": 0.82, "RPBE": 1.07}, {"member": "monolayer InSe", "note": "On the way from below the atom meets a trap, out of which it has to climb about 1.8 eV in r²SCAN+rVV10, more than the barrier from that side. In r²SCAN+rVV10 the opening holds the atom 1.9 eV more tightly than the perfect sheet does, so getting away costs more than passing.", "r²SCAN+rVV10": 1.24, "HSE06+rVV10": 1.24, "rev-vdW-DF2": 1.11, "RPBE": 1.35}], "agreement": {"margin": 0.1, "all methods": {"on_each_member's_sign": {"agree": 16, "disagree": 0}, "on_each_pair's_order": {"agree": 112, "disagree": 6}}, "rev-vdW-DF2 against r²SCAN+rVV10": {"on_each_member's_sign": {"agree": 16, "disagree": 0}, "on_each_pair's_order": {"agree": 113, "disagree": 0, "too_close_to_tell": 7}, "mean_difference": -0.281, "mean_absolute_difference_as_percent_of_the_mean_size": 7.5, "mean_absolute_difference_in_changes_between_members_as_percent_of_their_mean_size": 5.6}, "RPBE against r²SCAN+rVV10": {"on_each_member's_sign": {"agree": 16, "disagree": 0}, "on_each_pair's_order": {"agree": 113, "too_close_to_tell": 5}, "mean_difference": -0.199, "mean_absolute_difference_as_percent_of_the_mean_size": 6.6, "mean_absolute_difference_in_changes_between_members_as_percent_of_their_mean_size": 10.7}, "HSE06+rVV10 against r²SCAN+rVV10": {"on_each_member's_sign": {"agree": 14, "disagree": 0}, "on_each_pair's_order": {"agree": 85, "disagree": 1, "too_close_to_tell": 5}, "mean_difference": -0.0171, "mean_absolute_difference_as_percent_of_the_mean_size": 3.7, "mean_absolute_difference_in_changes_between_members_as_percent_of_their_mean_size": 7.7}}}, {"quantity": "the atom's binding energy in the deepest minimum that was found at the opening with the sheet's atoms in their places, from the free atom (positive where it binds), in eV", "methods_and_checks": ["Plane-wave PAW DFT in our DFT code, on a neutral, free-standing sheet. r²SCAN+rVV10 (in TaS₂ and NbS₂, rev-vdW-DF2) relaxed the minima and paths, which the learned potential PET-MAD-S 1.6 proposed, and the other functionals are single points at its structures. The barriers are unchecked, as we found no measured one for a metal's passage through a known opening. Against related measurements, mostly on supported sheets or bulk crystals, r²SCAN+rVV10 missed two of our marks. Taking a top under the free atom's energy plus 0.3 eV as passable, it gave 4 of 5 reported outcomes (3 of them inferred with DFT's help), but not the only one that was blocked, Au at bilayer silica. For K on graphene it gave a binding 46% (0.46 eV) stronger, and a height just over 7% lower, than those on graphite, against marks of 25% and 7%. It met our marks on 6 bond lengths in graphene's holes (1.2% off on average; 4 are EXAFS fits of N-doped carbon powders) and on adatoms' sites and magnetism (5 of 6 right, but not Co's site). The search can miss a lower path or minimum. A second one, with other random starts and twice the effort, moved 5 of 58 random cases' barriers by over 0.1 eV: one down by 0.4 eV (53%), and four up by 8 to 14%. Another learned potential led DFT to a barrier over 0.1 eV lower in 2 of 27 (by 4 to 5%), and to such a deeper minimum in 1 of 28 (by 7% of its binding). Cells about twice as large moved 10 barriers by 0.05 eV on average (1.5% of their mean, but 45% of the smallest), and their binding energies by up to 7%, though the cases that depend most on the k-mesh weren't among them. In 4 cases VASP, on the same structures, differed by up to 0.02 eV in the barrier (at most 8%) and up to 0.13 eV in the binding energy (29% of that one)."], "members": [{"member": "monolayer 1H-MoSe₂", "r²SCAN+rVV10": 4.05, "HSE06+rVV10": 4.06, "rev-vdW-DF2": 3.36, "RPBE": 2.85}, {"member": "monolayer 1H-MoS₂", "note": "One end of the highest band was in another electronic state than its minimum, and 0.11 eV from it.", "r²SCAN+rVV10": 4.25, "HSE06+rVV10": 4.22, "rev-vdW-DF2": 3.6, "RPBE": 3.08}, {"member": "monolayer 1H-MoTe₂", "r²SCAN+rVV10": 4.05, "HSE06+rVV10": 4.14, "rev-vdW-DF2": 3.36, "RPBE": 2.87}, {"member": "monolayer 1H-NbS₂", "rev-vdW-DF2": 4.45, "r²SCAN+rVV10": 4.99, "RPBE": 3.93}, {"member": "monolayer 1H-TaS₂", "note": "In rev-vdW-DF2 a minimum away from the opening lies 0.25 eV deeper.", "rev-vdW-DF2": 4.06, "r²SCAN+rVV10": 4.54, "RPBE": 3.5}, {"member": "monolayer 1H-WSe₂", "r²SCAN+rVV10": 3.5, "HSE06+rVV10": 3.38, "rev-vdW-DF2": 2.87, "RPBE": 2.33}, {"member": "monolayer 1H-WS₂", "r²SCAN+rVV10": 3.66, "HSE06+rVV10": 3.51, "rev-vdW-DF2": 3.07, "RPBE": 2.53}, {"member": "monolayer 1T-HfSe₂", "note": "In r²SCAN+rVV10 a minimum away from the opening lies 0.14 eV deeper. The finer k-mesh moved r²SCAN+rVV10's barrier from 2.96 to 3.30 eV, so it probably depends on the cell's size too. On that mesh the guest leaves a band partly filled, which at this coverage costs an energy that a lone atom wouldn't pay.", "r²SCAN+rVV10": 3.26, "HSE06+rVV10": 3.07, "rev-vdW-DF2": 2.85, "RPBE": 2.48}, {"member": "monolayer 1T-HfS₂", "note": "In r²SCAN+rVV10 a minimum away from the opening lies 0.15 eV deeper.", "r²SCAN+rVV10": 3.47, "HSE06+rVV10": 3.26, "rev-vdW-DF2": 3.08, "RPBE": 2.69}, {"member": "monolayer 1T-PtSe₂", "r²SCAN+rVV10": 4.47, "HSE06+rVV10": 4.29, "rev-vdW-DF2": 3.83, "RPBE": 3.19}, {"member": "monolayer 1T-PtS₂", "r²SCAN+rVV10": 4.58, "HSE06+rVV10": 4.53, "rev-vdW-DF2": 3.95, "RPBE": 3.41}, {"member": "monolayer 1T-SnS₂", "note": "In r²SCAN+rVV10 a minimum with an atom of the sheet out of its place lies 0.75 eV deeper.", "r²SCAN+rVV10": 4.83, "HSE06+rVV10": 4.53, "rev-vdW-DF2": 4.53, "RPBE": 3.97}, {"member": "monolayer 1T-TiS₂", "r²SCAN+rVV10": 4.78, "HSE06+rVV10": 4.36, "rev-vdW-DF2": 4.31, "RPBE": 3.87}, {"member": "monolayer GaS", "note": "In r²SCAN+rVV10 a minimum with an atom of the sheet out of its place lies 0.27 eV deeper.", "r²SCAN+rVV10": 3.01, "HSE06+rVV10": 2.67, "rev-vdW-DF2": 2.49, "RPBE": 2.04}, {"member": "monolayer GaSe", "note": "In r²SCAN+rVV10 a minimum with an atom of the sheet out of its place lies 0.39 eV deeper.", "r²SCAN+rVV10": 3.12, "HSE06+rVV10": 2.79, "rev-vdW-DF2": 2.55, "RPBE": 2.11}, {"member": "monolayer InSe", "note": "In r²SCAN+rVV10 a minimum with an atom of the sheet out of its place lies 0.3 eV deeper.", "r²SCAN+rVV10": 3.31, "HSE06+rVV10": 2.98, "rev-vdW-DF2": 2.97, "RPBE": 2.44}], "agreement": {"margin": 0.1, "all methods": {"on_each_member's_sign": {"agree": 16, "disagree": 0}, "on_each_pair's_order": {"agree": 101, "disagree": 5, "too_close_to_tell": 14}}, "rev-vdW-DF2 against r²SCAN+rVV10": {"on_each_member's_sign": {"agree": 16, "disagree": 0}, "on_each_pair's_order": {"agree": 108, "disagree": 0, "too_close_to_tell": 12}, "mean_difference": -0.534, "mean_absolute_difference_as_percent_of_the_mean_size": 13.4, "mean_absolute_difference_in_changes_between_members_as_percent_of_their_mean_size": 18.5}, "RPBE against r²SCAN+rVV10": {"on_each_member's_sign": {"agree": 16, "disagree": 0}, "on_each_pair's_order": {"agree": 106, "disagree": 3, "too_close_to_tell": 11}, "mean_difference": -1.04, "mean_absolute_difference_as_percent_of_the_mean_size": 26.0, "mean_absolute_difference_in_changes_between_members_as_percent_of_their_mean_size": 23.8}, "HSE06+rVV10 against r²SCAN+rVV10": {"on_each_member's_sign": {"agree": 14, "disagree": 0}, "on_each_pair's_order": {"agree": 82, "disagree": 1, "too_close_to_tell": 8}, "mean_difference": -0.182, "mean_absolute_difference_as_percent_of_the_mean_size": 5.1, "mean_absolute_difference_in_changes_between_members_as_percent_of_their_mean_size": 23.9}}}]}